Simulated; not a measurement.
{"formula": "Rb6BrCl2F3", "space_group": "C2/m", "property": "refractive index and optical absorption", "method": {"name": "r²SCAN+rVV10 by independent particles, moved to HSE06's gap, without excitons, local fields, phonons or spin–orbit coupling", "program": "dft", "known_error": "In our tests on 54 crystals with direct gaps over 1.2 eV, it missed the refractive index measured below the gap by 3% on average, while Abbe numbers were about a quarter too high, and absorption near the edge was often only half the measured."}, "notes": ["The onsets rest on HSE06's gap, which is too narrow in such halides, and leave out excitons, which lower a real edge and so take back part of that error. In our tests on five, that gap lay from 1.5 eV under the measured edge of absorption to 0.3 above it.", "The remaining notes are on the crystal's structure and ground state.", "The gap of a halide in r²SCAN+rVV10 is typically 25 to 35% too narrow, by our tests."], "caution": "Some of these results are doubtful; see the notes after them.", "values": {"refractive_index_at_long_wavelengths": 1.54, "electronic_permittivity": 2.37, "refractive_index_at_589_nm": 1.55, "refractive_index_at_589_nm_by_polarisation": {"along b": 1.55, "at 49° from a": 1.55, "at 34° from c": 1.57}, "birefringence_at_long_wavelengths": 0.016, "birefringence_at_589_nm": 0.018, "abbe_number": 54, "onset_of_direct_absorption_at_1_per_μm_eV": 5.95, "onset_above_band_gap_eV": 0.27, "onset_of_direct_absorption_at_10_per_μm_eV": 7.26, "direct_absorption_at_589_nm_per_μm": 0, "efficiency_of_an_ideal_solar_cell_0.5_μm_thick_by_direct_absorption_percent": 0.0}, "structure": {"cell": {"a": 18.872, "b": 4.282, "c": 8.679, "beta": 104.36}, "sites": [["Rb", "4i", 0.1583, 0, 0.6056], ["Rb", "4i", 0.1789, 0, 0.063], ["Rb", "4i", 0.4902, 0, 0.2824], ["Br", "2a", 0, 0, 0], ["Cl", "4i", 0.3335, 0, 0.6661], ["F", "2c", 0, 0, 0.5], ["F", "4i", 0.3332, 0, 0.1686]], "relaxed_in": "r²SCAN+rVV10", "starting_structure": "a calculated one from the Alexandria database"}, "ground_state": {"method": "r²SCAN+rVV10", "program": "dft", "energy_above_hull_meV_per_atom": 44, "magnetic_order": "none"}, "notes_on_the_results": {"notes": ["Every transition is moved up by 0.76 eV, which makes the least direct gap 5.69 eV, as in HSE06. That is also its band gap.", "The transition across r²SCAN+rVV10's least direct gap, at Γ, is weak: its Kane energy 2|p|²/m is 0.55 eV, as a mean over polarisations. The first transition at that point whose mean Kane energy is 1 eV or more lies 0.23 eV higher.", "Some polarisation reaches 1 per μm at 5.77 eV, and at 6.28 eV all of them do, a spread of 0.51 eV. The first polarisation lies along b and the last at 34° from c, 90° apart.", "Up to 13 eV, the mean ε₂, smoothed by 0.1 eV, has peaks of 2.3 at 9.2 eV and 3.0 at 11.8 eV.", "Spin–orbit coupling, which is left out, narrows the band gap by 0.07 eV, and may move the onsets by as much."]}, "run_times": {"this_property": ["HSE06 single point with band energies (12 atoms, 25 k-points, bands at 5 k-points): 23 s on 16 vCPUs (Intel Xeon).", "r²SCAN+rVV10 single point with independent-particle optics (12 atoms, 60 k-points, 30-point k-mesh for the optics, 109 bands, k·p interpolation between the k-points): 65 s on 4 vCPUs (Intel Xeon).", "r²SCAN+rVV10 single point with independent-particle optics (12 atoms, 60 k-points, 1 k-point for the optics, 34 empty bands): 44 s on 4 vCPUs (Intel Xeon).", "Together these used 13 vCPU-minutes."]}}